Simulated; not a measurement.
{"formula": "C7H5AlCl2O2", "space_group": "P-1", "property": "spin–orbit splittings at the band edges", "method": {"name": "r²SCAN with spin–orbit coupling", "program": "dft", "known_error": "In our tests on 11 semiconductors with no atom heavier than tellurium, r²SCAN's split-off energies were typically 5% under the measured ones (in Carrier and Wei, arXiv:cond-mat/0403409), while its gaps are usually too narrow, and its spin splittings have had only one test against measurement (Sakano et al., arXiv:1205.3005)."}, "notes": ["The bands, and so the gap, were made self-consistent with spin–orbit coupling, with no atom moved.", "The crystal has an inversion, which with time reversal keeps every level twofold, so no band's spins are split.", "Coordinates of k are in the reciprocal axes of the conventional cell.", "The remaining notes are on the crystal's structure and ground state.", "In a crystal of molecules, the gap in r²SCAN+rVV10 was typically 35 to 45% narrower than by G₀W₀ in our tests."], "structure": {"cell": {"a": 7.18, "b": 8.484, "c": 8.622, "alpha": 111.07, "beta": 111.26, "gamma": 96.46}, "sites": [["Al", "2i", 0.048, 0.2712, 0.1293], ["H", "2i", 0.2303, 0.7475, 0.37], ["H", "2i", 0.2057, 0.2843, 0.5374], ["H", "2i", 0.4043, 0.8024, 0.6973], ["H", "2i", 0.3843, 0.3399, 0.8651], ["H", "2i", 0.4831, 0.1019, 0.9449], ["C", "2i", 0.1036, 0.9796, 0.2413], ["C", "2i", 0.2079, 0.0126, 0.4341], ["C", "2i", 0.264, 0.8763, 0.4788], ["C", "2i", 0.2507, 0.18, 0.5732], ["C", "2i", 0.3621, 0.908, 0.6624], ["C", "2i", 0.3501, 0.2109, 0.7564], ["C", "2i", 0.4052, 0.0751, 0.8006], ["O", "2i", 0.0703, 0.8278, 0.1168], ["O", "2i", 0.0447, 0.1006, 0.1992], ["Cl", "2i", 0.1406, 0.5781, 0.7863], ["Cl", "2i", 0.3583, 0.4147, 0.2276]], "relaxed_in": "r²SCAN+rVV10", "starting_structure": "a measured one from the Crystallography Open Database"}, "values": {"r²SCAN_gap_without_the_coupling_eV": 3.38, "r²SCAN_gap_with_the_coupling_eV": 3.38, "valence_top_at": "near k = (0.25, 0, 0.08)", "conduction_bottom_at": "near k = (−0.17, 0.33, 0.13)", "valence_spin_splitting_meV": 0, "valence_spin_splitting_coefficient_α_eV_Å": 0, "conduction_spin_splitting_meV": 0, "conduction_spin_splitting_coefficient_α_eV_Å": 0}, "ground_state": {"method": "r²SCAN+rVV10", "program": "dft", "energy_above_hull_meV_per_atom": 166, "magnetic_order": "none"}, "notes_on_the_results": {"notes": ["Without the coupling, neither edge is a threefold level that lies clear of the other bands, so no split-off energy is given."]}, "run_times": {"this_property": ["r²SCAN single point, 2 runs (34 atoms): 8 s (36 k-points) and 9 s (96 k-points) on 16 vCPUs (AMD EPYC).", "r²SCAN single point with band energies, 3 runs (34 atoms, 36 k-points): from 10 s (bands at 30 k-points) to 12 s (bands at 126 k-points) on 16 vCPUs (AMD EPYC), summing to 33 s.", "r²SCAN+SOC single point with band energies (34 atoms, 36 k-points, with a search for the band edges over many further k-points): 22 s on 16 vCPUs (AMD EPYC).", "Together these used 19 vCPU-minutes."]}}